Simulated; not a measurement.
{"formula": "BaSr3N2H2", "space_group": "Cm", "property": "spin–orbit splittings at the band edges", "method": {"name": "r²SCAN with spin–orbit coupling", "program": "dft", "known_error": "In our tests on 11 semiconductors with no atom heavier than tellurium, r²SCAN's split-off energies were typically 5% under the measured ones (in Carrier and Wei, arXiv:cond-mat/0403409), while its gaps are usually too narrow, and its spin splittings have had only one test against measurement (Sakano et al., arXiv:1205.3005)."}, "notes": ["The bands, and so the gap, were made self-consistent with spin–orbit coupling, with no atom moved.", "Coordinates of k are in the reciprocal axes of the conventional cell.", "The remaining notes are on the crystal's structure and ground state.", "The gap in r²SCAN is typically 20 to 30% too narrow, by our tests."], "structure": {"cell": {"a": 13.107, "b": 3.845, "c": 6.686, "beta": 100}, "sites": [["Ba", "2a", 0, 0, 0], ["Sr", "2a", 0.2195, 0, 0.7386], ["Sr", "2a", 0.507, 0, 0.5016], ["Sr", "2a", 0.7205, 0, 0.2436], ["N", "2a", 0.1113, 0, 0.3752], ["N", "2a", 0.6162, 0, 0.869], ["H", "2a", 0.3501, 0, 0.1414], ["H", "2a", 0.8573, 0, 0.6011]], "relaxed_in": "r²SCAN", "starting_structure": "a calculated one, made by putting other elements into a structure from the Materials Project or the Crystallography Open Database and relaxing it with the learned potential PET-OMat"}, "values": {"r²SCAN_gap_without_the_coupling_eV": 1.86, "r²SCAN_gap_with_the_coupling_eV": 1.84, "valence_top_at": "near k = (0, 0.53, 0)", "conduction_bottom_at": "zone-boundary point k = (0.5, 0.5, −0.5)", "valence_spin_splitting_meV": 34, "conduction_spin_splitting_meV": 0, "conduction_spin_splitting_coefficient_α_eV_Å": 0.05}, "ground_state": {"method": "r²SCAN", "program": "dft", "energy_above_hull_meV_per_atom": 11, "magnetic_order": "none"}, "notes_on_the_results": {"notes": ["Without the coupling, neither edge is a threefold level that lies clear of the other bands, so no split-off energy is given.", "Spins at the valence edge: the band's two branches lie 34 meV apart, with their spins along [1 0 −3]. The edge is a valley away from the k-points at which time reversal makes them meet, so it has no linear coefficient. Of such points the band comes nearest to the edge at the zone-boundary point k = (0.5, 0.5, 0), 53 meV lower, near which its branches part by 2αk, with α of 0.23 eV Å roughly along [3 −3 1], 0.08 roughly along [0 3 1], and next to nothing at right angles to both.", "Spins at the conduction edge: the band's two branches lie within 1 meV of each other. Near the zone-boundary point k = (0.5, 0.5, −0.5) they part by 2αk, with a linear coefficient α of 0.05 eV Å roughly along [3 2 3], under 0.05 roughly along [1 −2 −3], and next to nothing at right angles to both. The spins mix Rashba's pattern with a radial one. Their component along any one axis makes up at most 82% of their squared length, with each direction of k weighted by its splitting squared. The points that are equivalent to it, or nearly, have other axes, and over them all the share is 78%. Rashba's pattern makes up 43% of the spins' squared length, with the same weights."]}, "run_times": {"this_property": ["r²SCAN+SOC single point with band energies (8 atoms, 72 k-points, with a search for the band edges over many further k-points): 79 s on 16 vCPUs (Intel Xeon)."]}}